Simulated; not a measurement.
{"formula": "C7H6Br2N4Zn", "space_group": "P2_1/c", "property": "effective masses", "method": {"name": "r²SCAN+rVV10 without spin–orbit coupling or phonons, as the bare bands' conductivity masses, averaged over each edge's carriers at 300 K", "program": "The DFT code and BoltzTraP2 26.3.1"}, "notes": ["A carrier's mass is the harmonic mean over directions.", "The distance to the next band is the least at one k-point, among the states within 0.1 eV of the edge.", "A density-of-states mass gives the effective density of states at 300 K, and can lie under the conductivity mass where a band isn't parabolic.", "Values are capped at 50 mₑ. A heavier mass is only rough, and the interpolation's noise can make it far too light.", "Coordinates of k are in the reciprocal axes of the conventional cell.", "The remaining notes are on the crystal's structure and ground state.", "The gap in r²SCAN+rVV10 is typically 20 to 30% too narrow, by our tests."], "caution": "Some of these results are doubtful; see the notes after them.", "structure": {"cell": {"a": 6.686, "b": 18.111, "c": 8.531, "beta": 101.78}, "sites": [["Zn", "4e", 0.1073, 0.1383, 0.3295], ["C", "4e", 0.2772, 0.1141, 0.0314], ["C", "4e", 0.3025, 0.1333, 0.6739], ["C", "4e", 0.325, 0.582, 0.863], ["C", "4e", 0.3519, 0.5984, 0.7098], ["C", "4e", 0.4586, 0.1244, 0.807], ["C", "4e", 0.4821, 0.6963, 0.4367], ["C", "4e", 0.4872, 0.5915, 0.9908], ["N", "4e", 0.2863, 0.1471, 0.1693], ["N", "4e", 0.3297, 0.1164, 0.5273], ["N", "4e", 0.4218, 0.1433, 0.9601], ["N", "4e", 0.4377, 0.1994, 0.1903], ["H", "4e", 0.1561, 0.1565, 0.6849], ["H", "4e", 0.175, 0.0701, 0.9812], ["H", "4e", 0.1808, 0.5611, 0.8836], ["H", "4e", 0.2309, 0.591, 0.605], ["H", "4e", 0.3576, 0.7295, 0.4609], ["H", "4e", 0.4703, 0.5794, 0.1117], ["Br", "4e", 0.0465, 0.7489, 0.1158], ["Br", "4e", 0.1277, 0.5413, 0.2637]], "relaxed_in": "r²SCAN+rVV10", "starting_structure": "a measured one from the Crystallography Open Database"}, "values": {"electron_mass_mₑ": 16, "electron_masses_by_direction_mₑ": {"at 12° from the normal to the ab plane": 10, "along b": 16, "at 12° from a": 33}, "electron_density_of_states_mass_mₑ": 14, "effective_density_of_conduction_states_at_300_K_per_cm3": 1.3e+21, "conduction_bottom_at": "Γ", "distance_to_the_next_conduction_band_eV": 0.0, "hole_mass_mₑ": 3.7, "hole_masses_by_direction_mₑ": {"along c": 1.3, "normal to the bc plane": "over 50", "along b": "over 50"}, "hole_density_of_states_mass_mₑ": 8.8, "effective_density_of_valence_states_at_300_K_per_cm3": 6.5e+20, "valence_top_at": "Γ", "distance_to_the_next_valence_band_eV": 0.0}, "ground_state": {"method": "r²SCAN+rVV10", "program": "dft", "energy_above_hull_meV_per_atom": 234, "magnetic_order": "none"}, "notes_on_the_results": {"notes": ["Holes, whose edge lies at Γ: 1.26 mₑ along c, 200 normal to the bc plane and 290 along b, with a harmonic mean of 3.74. Their density-of-states mass, with all bands and valleys, is 8.78 mₑ. Two bands meet at the edge, to within 5 meV.", "With spin–orbit coupling the conduction bottom is at a point near k = (0.17, 0, −0.17), so the electrons' masses may differ from these.", "The remaining notes are on the crystal's structure and ground state.", "Its volume ends 6% smaller than in the measured structure from which it began. The calculation leaves out thermal and zero-point expansion."], "on_the_method": {"known_error": "We have no test on bands as narrow as its electrons' and holes', whose masses depend strongly on the functional, and whose real carriers often hop as small polarons."}}, "run_times": {"this_property": ["r²SCAN+rVV10 single point with band energies, 6 runs (80 atoms, 12 k-points): from 14 s (bands at 1 k-point) to 2.4 min (bands at 320 k-points) on 16 vCPUs (AMD EPYC), summing to 7.5 min.", "BoltzTraP2, band interpolation and Boltzmann transport (80 atoms, 16 bands, 342 irreducible k-points): 6 s on 4 vCPUs (AMD EPYC).", "Together these used 2.0 vCPU-hours."]}}